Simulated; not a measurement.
{"step": "CH3* → CH2* + H*", "face": "D0₂₃-ZrAl₃(110)", "about": "Part of a network of reactions for the thermal atomic layer deposition of ZrAl3 on itself. The slab was cut from the crystal at rev-vdW-DF2's lattice (a = 4.007, c = 17.296 Å), and is 8.6 Å thick, with its lowest 57% of atoms held and Al outermost. In rev-vdW-DF2 it had the lowest surface energy of 26 endings of 5 low-index faces that aren't polar, each in its smallest cell, at chemical potentials midway between those of the film's equilibria with its two neighbouring solids. In rev-vdW-DF2's tests of this slab with Cl, CO and an adatom, a finer k-mesh than the energies' moved an energy of adsorption by up to 0.03 eV (1.9%), a wider cell (where the site was the same) by 0.01 eV (0.7%), and more held layers by 0.05 eV (3.6%), where the percentages are of those energies' mean size. The film is taken to be this form of the crystal, though it may grow in another, or be amorphous.", "method": "Plane-wave PAW DFT in our DFT code. rev-vdW-DF2 made the structures and vibrations, from starts that learned potentials proposed, and r²SCAN+rVV10, optB88-vdW and RPBE are single points on those structures. optB88-vdW is close kin to rev-vdW-DF2, so their agreement shows little, and RPBE has no dispersion, so it binds large fragments too weakly. A star marks what is adsorbed. Each fragment is alone in its cell on a clean face, where a film that grows is crowded and rough. Energies are electronic, with no zero-point energy unless they say so. The slab is Al66Zr18, with its lowest 48 atoms held, in a cell of 1.47 nm² by 25 Å, with a dipole correction. Its k-mesh is 2×2 shifted for structures and 3×3 shifted for energies, which are extrapolated from a Gaussian smearing of 0.2 eV. Each energy had a search for lower electronic states. rev-vdW-DF2's also tested for a magnet, and the other methods have spin only where it found one. Wavenumbers are with the slab held still, so by the reduced mass the stretch of a bond to one of its atoms is too low, by up to about half where that atom is much the lighter. Reactants and products are each at their lowest found, and apart, from runs that aren't among those timed here. Atoms count as bonded within 1.22 times the sum of their covalent radii plus 0.1 Å, and hollows of different stacking aren't told apart.", "search": "The learned potential PET-MAD began 18 scans and 40 guesses with the bonds half made, and refined the lowest, which it also tried at 24 other places. Another learned potential climbed from 32 copies of the lowest tops. DFT tried 4 of the lowest paths, and a lower one may exist. Moves between sites and conformers are taken to be faster than the step. One calculator jumped between all these structures, which is the likely cause of any warning on its trajectory's energy.", "known_errors": ["Against 15 barriers of small molecules on Ru, Rh, Ir and NiAl, derived from measurements (three are those of functionals that match molecular beams, one of them RPBE), the mean absolute error was 0.41 eV (46% of the mean size) in rev-vdW-DF2, 0.50 (55%) in r²SCAN+rVV10, 0.35 (39%) in optB88-vdW and 0.16 (18%) in RPBE. On average rev-vdW-DF2 put the 7 from the gas 0.56 eV (77%) too low, the 5 splittings on the surface 0.29 eV (31%) too low and the 3 recombinations 0.28 eV (22%) too high. In rev-vdW-DF2, 29 differences between them of over 0.2 eV (0.87 on average) were 58% off, and 86% had the right sign. So rev-vdW-DF2 missed our pass mark (0.2 eV and 25%, with differences under 50% off and 85% right in sign). RPBE met it. Trends between faces are barely tested. No measured case had a halogen, a precursor or a large ligand, or was on Mo or a silicide.", "A random 162 steps were searched again on PET-MAD alone, about three times as hard and from another seed. In rev-vdW-DF2 its top was over 0.1 eV lower (about 14% of a typical barrier) in 24, and that much higher in 11. Only 10 of the lower ones were converged saddles that lead to the products, and those were at most 0.5 eV lower.", "As a test of the program alone, VASP made r²SCAN+rVV10 single points on the same structures for 1099 steps of smaller fragments without spin. Its barriers differed from our DFT code's by a mean 0.004 eV (0.6% of their mean size), and by at most 0.03."], "outcome": "The top is a saddle that was converged on DFT's forces, with a negative curvature along its mode. DFT relaxations from its two sides gave the structures before and after it. Those could stop at 0.05 eV/Å, so either may be a shelf and no true minimum.", "top_above_the_reactants_eV": {"rev-vdW-DF2": 1.27, "r²SCAN+rVV10": 1.28, "optB88-vdW": 1.35, "RPBE": 1.44, "range": "0.17 eV, 13% of their mean size (0.08 eV without RPBE)"}, "reaction_energy_eV": {"rev-vdW-DF2": -0.19, "r²SCAN+rVV10": -0.21, "optB88-vdW": -0.19, "RPBE": -0.04, "range": "0.17 eV, 108% of their mean size (0.02 eV without RPBE)", "signs": "agree"}, "rates": {"about": "By transition-state theory, at kT/h over the highest in free energy of the top and the two sides, with no tunnelling, diffusion or count of equivalent paths. Where two fragments meet, a constant is per site, and is to be multiplied by both coverages. The adsorbate's atoms vibrate harmonically on a rigid slab, with imaginary modes and those under 50 cm⁻¹ raised to that, which understates the entropy of what is loosely bound.", "°C": [200, 300, 400], "forward": {"rev-vdW-DF2_zero_point_change_to_the_top_eV": -0.15, "rev-vdW-DF2_prefactor_over_the_top_at_300_°C_per_s": "6.6e+11", "log10_rate_constant_per_s": {"rev-vdW-DF2": [-0.1, 2.0, 3.5], "r²SCAN+rVV10": [-0.2, 1.9, 3.4], "optB88-vdW": [-0.9, 1.3, 2.9], "RPBE": [-1.8, 0.6, 2.3], "range": [1.7, 1.4, 1.2], "range_without_RPBE": [0.8, 0.7, 0.6]}}, "backward": {"rev-vdW-DF2_zero_point_change_to_the_top_eV": -0.03, "rev-vdW-DF2_prefactor_over_the_top_at_300_°C_per_s": "1.2e+13", "log10_rate_constant_per_s": {"rev-vdW-DF2": [-2.1, 0.6, 2.5], "r²SCAN+rVV10": [-2.5, 0.3, 2.2], "optB88-vdW": [-2.9, -0.1, 1.9], "RPBE": [-2.3, 0.4, 2.4], "range": [0.8, 0.7, 0.6], "range_without_RPBE": [0.8, 0.7, 0.6]}}}, "in_rev-vdW-DF2": {"apart": {"CH3*": "C to 1 Al", "CH2*": "C to 2 Al", "H*": "H to 2 Al"}, "along_the_path": {"before": {"eV_against_the_top_on_the_structures_mesh": -1.22, "parting_C1–H3_Å": 1.12, "bonded": "C to 2 Al"}, "top": {"eV_against_the_top_on_the_structures_mesh": 0.0, "parting_C1–H3_Å": 1.62, "bonded": "C to 2 Al; H to 1 Al"}, "after": {"eV_against_the_top_on_the_structures_mesh": -1.51, "parting_C1–H3_Å": 2.69, "bonded": "C to 2 Al; H to 2 Al and 1 Zr"}}, "at_the_top": {"bonds_to_the_slab_Å": {"C1–Al(s)": [2.03, 2.1], "H3–Al(s)": [1.7]}, "own_bonds_Å": {"C1–H2": 1.11, "C1–H4": 1.1}, "bader_charge_e": -1.45, "bader_charges_e": {"C1": -1.16, "H2": 0.03, "H3": -0.35, "H4": 0.03}, "work_function_eV": {"clean": 4.21, "with_it": 4.13}, "largest_move_of_a_slab_atom_Å": 0.21, "wavenumbers_cm-1": "1305i 157 350 386 472 554 776 874 1304 1545 2909 2967", "structure_Å": "C1 0.00 0.00 1.40; H2 0.68 -0.32 2.21; H3 0.07 1.46 0.72; H4 -0.86 0.50 1.87; Al(s) -0.77 -1.35 0.10; Al(s) 1.42 0.70 0.03"}}, "run_times": ["a search for a fragment's poses with the learned potential PET-MAD (88 atoms): 224 s on 16 vCPUs (Intel Xeon).", "a search for a step's saddles with the learned potential PET-MAD (88 atoms): 2,033 s on 16 vCPUs (Intel Xeon).", "rev-vdW-DF2 search for a saddle and its ends in our DFT code, with the learned potential PET-MAD choosing the steps, 2 runs (88 atoms): 265 to 1,759 s each on 16 vCPUs (AMD EPYC, Intel Xeon).", "rev-vdW-DF2 relaxation of a slab in our DFT code (84 atoms): 34 s on 16 vCPUs (Intel Xeon).", "rev-vdW-DF2 single point on a slab in our DFT code, with a search for lower electronic states, 3 runs (84 to 88 atoms): 63 to 780 s each on 16 vCPUs (AMD EPYC, Intel Xeon).", "r²SCAN+rVV10 single point on a slab in our DFT code, with a search for lower electronic states, 2 runs (84 to 88 atoms): 99 to 106 s each on 16 vCPUs (AMD EPYC).", "optB88-vdW single point on a slab in our DFT code, with a search for lower electronic states, 2 runs (84 to 88 atoms): 39 to 56 s each on 16 vCPUs (AMD EPYC).", "RPBE single point on a slab in our DFT code, with a search for lower electronic states, 2 runs (84 to 88 atoms): 31 to 98 s each on 16 vCPUs (AMD EPYC, Intel Xeon).", "searches for saddles and their ends with a learned potential, and not DFT (88 atoms): 18 s on one shared H100.", "rev-vdW-DF2 force constants of an adsorbate by finite differences in our DFT code (88 atoms): 270 s on 16 vCPUs (AMD EPYC)."]}